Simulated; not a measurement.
{"title": "A matched pair for the selective deposition of Mo: MoO₂Cl₂, with BuPO₃H₂ as the inhibitor, on oxidised Mo and on HfO₂", "precursor": "MoO₂Cl₂ [dichlorodioxomolybdenum]", "inhibitor": "BuPO₃H₂ [butylphosphonic acid]", "co-reactant": "H₂ [hydrogen]", "series": ["Selective deposition: MoO₂Cl₂ [dichlorodioxomolybdenum], after BuPO₃H₂ [butylphosphonic acid], on two surfaces. The first is each member in turn, and the second is amorphous HfO₂ with 6.7 OH per nm²", "Selective deposition: MoO₂Cl₂ [dichlorodioxomolybdenum], after each inhibitor, on two surfaces. The first is amorphous MoO₃ with 4.1 OH per nm² (a model of molybdenum's native oxide), and the second is amorphous HfO₂ with 6.7 OH per nm²"], "method": "Plane-wave PAW DFT, on periodic slabs. Learned potentials quenched any glass and proposed the poses and paths, and r²SCAN+rVV10 refined the lowest, so it gives the structures, bond lengths and charges. The other functionals' energies are single points on those structures, with hybrids only where the slab has a gap. A lower pose or path may exist, and only a few sorts of first reaction were searched. On a layer those were up to three sorts at what is left of the surface, and one attack on the inhibitor.", "known_errors": "Such calculations failed our test of whether they predict a measured selectivity. A kinetic rule, which we fixed beforehand, turned their energies into a call of growth on one surface, on the other, or with no selectivity. It was right for 22 of 50 published cases (44%), where always saying “no selectivity” is right for 25. Of the 25 selective cases it got 6 and had 3 backwards, and it called 9 of the other 25 selective. Where all the functionals agreed it was right for 19 of 38. On 24 further cases it got 11, as does that same guess. This tests the slabs, the energies and that rule together, and says nothing of any one energy's accuracy. The simpler comparisons of rates that are given here weren't tested themselves, and neither they nor the methods' agreement should be read as a forecast of whether or where a film grows. Each surface is one small, ideal patch, which is taken to stay as it is. A rate is that of the most reactive site that was found, however scarce, so a face with few such sites can seem as reactive as one with many. Steps, grain boundaries, dirt, later reactions, the precursor's decomposition in the gas and the growth of nuclei are left out, so a ratio of first steps' rates isn't a film's selectivity. This method's transition states missed our check against measurements: r²SCAN+rVV10 put 18 of 19, mostly of small molecules on silicon and metals, lower against the gas than experiments do, and was off by 0.38 eV on average (76% of their mean size, or 3.7 decades in a rate at 250 °C), and rev-vdW-DF2 by 0.30 eV (59%). A second check judged r²SCAN+rVV10's mean errors by pass marks that we fixed beforehand. Its measurements are mostly of small molecules, and its desorptions mostly of weakly bound ones, near 200 K. The 55 free-energy barriers to desorption from metals were 22% off, mostly too high, which passes, but is no better than guessing one value for all (rev-vdW-DF2 was 30% off, mostly too low, and misses). Without Au and Ag r²SCAN+rVV10's error is 32%, which would miss. The 31 on bare oxides and graphite were 18% off, which passes (rev-vdW-DF2 was 29% off, and misses). The 20 prefactors of desorption were 1.5 decades off, mostly too high, which only just passes, but is no better than guessing one value for all. The 16 free-energy barriers to a first reaction on metals were 26% off, mostly too low, which misses (rev-vdW-DF2 was 26% off, mostly too low, and misses). The 14 free-energy barriers to a layer's decomposition on metals were 51% off, mostly too high, which misses, and is no better than guessing one value for all (rev-vdW-DF2 was 50% off, and misses). The worst was four times too high, in a perfect layer that left its fragments no free site, and 3 more layers gave no value. The 10 chances that a precursor reacts at a collision were 4.2 decades off, too high in 8, which misses, and is no better than guessing one value for all (rev-vdW-DF2 was 4.0 decades off, too high in 8, and misses). About half of those references are our estimates from the dose that saturates a face, whereas the calculation is for its best site. The 12 chances that H₂ or CH₄ reacts at a collision with a metal were 1.6 decades off, too high in 12, which passes (rev-vdW-DF2 was 1.0 decades off, too high in 10, and passes). The 43 full layers' densities were 27% off, which misses. On metals the outcome was right for 42 of 43 molecules that react on heating, and 18 of 27 that leave whole, which misses. Another 5 of its slowest cases hadn't ended. No rate was checked for a precursor of Mo, Ru or Hf, on a native oxide, or for any precursor on a layer.", "definitions": "Energies are electronic ones, in eV, with no zero-point term. A binding energy, a top and a reaction energy count from the surface and the molecule apart, and are negative where they lie lower. A reaction's top is its highest saddle, or what stands in for one, and its products may lie higher still. Its barrier is that top above the whole molecule's bound state, as it's given. No barrier was searched between that state and the gas or a path's start, so the desorption barrier is taken as the binding's size. A reaction's values are those of the site where its path was followed, and its product may lie lower at another. A table of the fastest reaction's rates takes each method's own fastest at each temperature. But on a layer each reaction's way in from the gas was followed too, and gives the top where it's the harder step. A layer's loss counts from the intact layer, with any co-reactant apart. It's that of one of the better-held molecules, so a weaker one may go sooner, and the last ones later. A method that has no value for it is given r²SCAN+rVV10's in the fates. Those and the uptakes are a freshly dosed layer's, before any co-reactant. A star marks what is bound to the surface, and ·H a molecule or ligand that has taken up a hydrogen.", "rates": {"about": "Rates are by transition-state theory, from each named method's energies on r²SCAN+rVV10's structures, with a value for each temperature. The spread is the range of the methods' logarithms. rev-vdW-DF2 and optB88-vdW are close kin, so their agreement shows little. Gases are ideal, with their translation, rigid rotation, symmetry number and spin. Calculated vibrations are r²SCAN+rVV10's harmonic ones, of the whole molecule and of the surface's light atoms that it engages. A small imaginary one counts as real, and any under 50 cm⁻¹ is raised to that. Vibrations from the clean face are r²SCAN+rVV10's harmonic ones for the same sort of state without the inhibitor, so they leave out any entropy that crowding takes. Estimated vibrations come from a rule of ours, which turns a gas's rigid motions into soft vibrations and is fitted to calculated ones, so their prefactors are only typical ones. On 919 calculated states, most of them outside that fit, it misses the free energy's thermal part by 12% on average (about 13-fold in a rate at 280 °C), and by far more with bulky ligands, so it's shifted to match a like calculated state where there is one. Every site is taken to cover 0.2 nm², to match the calculated one, to ignore its neighbours and to trap each molecule that strikes it while it's empty. Desorption follows from that by detailed balance. “At once” marks a constant over kT/h, about 10¹³ s⁻¹, where this theory fails and no spread is given. A reaction's rate is how fast an unreacted site is converted for good, if that were its only reaction. A product can fall back until its by-product leaves, or until a further step uses it up, which is assumed to take a second. Only the time that a site spends unreacted is counted, so a rate can exceed that step's. A reaction with no barrier, whose product lies below the bound molecule, is taken straight from the gas, with no wait as that molecule, so its rate is an upper limit. A layer's group that leaves as a molecule counts as lost only once it's in the gas. The rate includes the wait for a molecule, so it can't exceed the collisions, and methods that all reach that limit may still differ on the barrier. Tunnelling, other conformers and a weakly bound molecule's free gliding are left out, so the spread isn't the whole error. These are single steps on an ideal face, and not rates of growth.", "celsius": [250, 400, 550], "pressures_Pa": {"inhibitor": 100, "co-reactant": 100}}, "surfaces": {"oxidised Mo": {"is": "amorphous MoO₃ with 4.1 OH per nm² (a model of molybdenum's native oxide)", "note": "This is one patch of 1.5 nm² of one glass, whose sites differ from each other and from other patches'. It has a hollow about 5 Å deep. All of its Mo is Mo(VI), where a real native oxide has lower oxides and the metal beneath it, which can take or give electrons.", "slab's_band_edges_from_the_vacuum_eV": {"r²SCAN+rVV10": {"highest_filled": -8.36, "lowest_empty": -6.07}, "HSE06-D3(BJ)": {"highest_filled": -9.15, "lowest_empty": -5.84}}}, "HfO₂": {"is": "amorphous HfO₂ with 6.7 OH per nm²", "note": "This is one patch of 1.2 nm² of one glass, whose sites differ from each other and from other patches'.", "slab's_band_edges_from_the_vacuum_eV": {"r²SCAN+rVV10": {"highest_filled": -5.69, "lowest_empty": -1.4}, "HSE06-D3(BJ)": {"highest_filled": -6.39, "lowest_empty": -1.07}}}}, "precursor_on_the_clean_surfaces": {"oxidised Mo": {"doubts": ["Some of these results are doubtful; see the notes after them."], "whole_molecule": {"held_by": "1 bond between its Mo and the face's O and 2 hydrogen bonds between its O and the face's H", "shortest_distances_Å": {"its Mo to the face's O": 2.22, "its O to the face's H": 1.77}, "its_most_stretched_bond": "Mo–O, by 4%", "bader_charge_of_the_bound_molecule_e": -0.01, "binding_energy_eV": {"r²SCAN+rVV10": -0.94, "optB88-vdW": -0.94, "HSE06-D3(BJ)": -0.81, "ωB97M-V": -0.69}, "vibrations": "calculated", "desorption": {"log10_prefactor_per_second_at_400_C": 17.4, "log10_rate_constant_per_second": {"r²SCAN+rVV10": [9.6, 11.3, 12.4], "rev-vdW-DF2": [11.4, 12.7, "at once"], "optB88-vdW": [9.5, 11.3, 12.4], "HSE06-D3(BJ)": [10.8, 12.3, 13.2], "ωB97M-V": [12.0, "at once", "at once"], "spread": [null, null]}}}, "fastest_reaction_by_r²SCAN+rVV10_at_400_C": {"equation": "O–H* + MoO₂Cl₂ → O–MoO₂Cl* + HCl", "doubts": ["Some of these results are doubtful; see the notes after them."], "sort": "exchange of its Cl with the face's O–H", "lengths_at_its_top_Å": {"O–H, parting": 1.4, "H–Cl, forming": 1.43, "Mo–O, forming": 1.93}, "reaction_energy_with_the_by_product_in_the_gas_eV": {"r²SCAN+rVV10": 0.02, "rev-vdW-DF2": 0.11, "optB88-vdW": -0.05, "HSE06-D3(BJ)": -0.19, "ωB97M-V": -0.05, "spread": "0.30 eV"}, "vibrations": "calculated and estimated", "log10_prefactor_per_second_at_400_C": 13.3, "notes_on_the_results": {"doubts": ["A constrained structure stands in for its transition state, so its rate is rough."]}}, "other_reactions": [{"equation": "MoO₂Cl₂ → MoO₂Cl* + Cl*", "doubts": ["Its top is the highest structure on the lowest way through all that DFT's search calculated, and may be no true saddle."], "r²SCAN+rVV10": {"reaction_energy_eV": -0.61}, "notes_on_the_results": {"doubts": ["At 400 °C its product mostly falls back."]}}, {"equation": "O–H* + MoO₂Cl₂ → O–MoOCl₂(OH)*", "no_result": "DFT followed it, but its top, its product or its rate was unsound, so its values are left out. As calculated it wasn't clearly faster than those that are given, though it might be."}], "notes_on_the_results": {"doubts": ["D3's coefficients for Mo switch near these structures, by a step of about 0.18 eV for each such atom, so HSE06-D3(BJ)'s values are less sure."]}}, "HfO₂": {"cell": "1.19 nm², 105 atoms before the gas, 1×1 k-points and 540 eV", "doubts": ["Some of these results are doubtful; see the notes after them."], "whole_molecule": {"held_by": "2 bonds between its Mo and the face's O, 1 bond between its O and the face's Hf, 1 hydrogen bond between its Cl and the face's H and 1 hydrogen bond between its O and the face's H", "shortest_distances_Å": {"its Mo to the face's O": 2.07, "its O to the face's Hf": 2.21, "its Cl to the face's H": 2.14}, "its_most_stretched_bond": "Mo–Cl, by 9%", "bader_charge_of_the_bound_molecule_e": -0.22, "binding_energy_eV": {"r²SCAN+rVV10": -1.92, "optB88-vdW": -1.7, "HSE06-D3(BJ)": -1.88, "ωB97M-V": -1.86}, "vibrations": "calculated", "desorption": {"log10_prefactor_per_second_at_400_C": 18.1, "log10_rate_constant_per_second": {"r²SCAN+rVV10": [0.8, 4.7, 7.1], "rev-vdW-DF2": [4.8, 7.8, 9.7], "optB88-vdW": [3.0, 6.4, 8.5], "HSE06-D3(BJ)": [5.0, 7.4], "ωB97M-V": [1.4, 7.5]}}}, "fastest_reaction_by_r²SCAN+rVV10_at_400_C": {"equation": "O–H* + MoO₂Cl₂ → O–MoO₂Cl* + HCl", "doubts": ["Some of these results are doubtful; see the notes after them."], "sort": "exchange of its Cl with the face's O–H", "lengths_at_its_top_Å": {"O–H, parting": 1.37, "H–Cl, forming": 1.44, "Mo–O, forming": 1.89}, "reaction_energy_with_the_by_product_in_the_gas_eV": {"r²SCAN+rVV10": -1.02, "rev-vdW-DF2": -0.77, "optB88-vdW": -0.89, "HSE06-D3(BJ)": -1.1, "ωB97M-V": -1.01, "spread": "0.33 eV (32%)"}, "the_same_with_the_product_settled_to_a_lower_form_which_the_rates_do_not_use_eV": {"r²SCAN+rVV10": -1.22, "rev-vdW-DF2": -0.93, "optB88-vdW": -1.05, "HSE06-D3(BJ)": -1.31, "ωB97M-V": -1.21, "spread": "0.38 eV (31%)"}, "desorption_barrier_of_the_by_product_eV": {"r²SCAN+rVV10": 0.36, "rev-vdW-DF2": 0.33, "optB88-vdW": 0.36, "HSE06-D3(BJ)": 0.38, "ωB97M-V": 0.28, "spread": "0.10 eV (28%)"}, "vibrations": "calculated", "log10_prefactor_per_second_at_400_C": 12.4, "notes_on_the_results": {"doubts": ["An approximate top stands in for its transition state, so its rate is rough.", "Its top is a saddle that a separate search of ours found, and wasn't converged again here."]}}, "other_reactions": [{"equation": "MoO₂Cl₂ → MoO₂Cl* + Cl*", "doubts": ["Some of these results are doubtful; see the notes after them."], "r²SCAN+rVV10": {"reaction_energy_eV": -1.87}, "notes_on_the_results": {"doubts": ["At 400 °C its product mostly falls back.", "One of its bonds parts where no saddle was located, so its saddle is that of another stage.", "Its saddle is very loose, or another motion's."]}}, {"equation": "O–H* + MoO₂Cl₂ → O–MoOCl₂(OH)*", "doubts": ["Some of these results are doubtful; see the notes after them."], "r²SCAN+rVV10": {"reaction_energy_eV": -1.96}, "notes_on_the_results": {"doubts": ["At 400 °C its product mostly falls back.", "Its reaction energy is that of a lower form of the product, to which no way was calculated."]}}], "notes_on_the_results": {"doubts": ["D3's coefficients for Mo switch near these structures, by a step of about 0.09 eV for each such atom, so HSE06-D3(BJ)'s values are less sure."]}}}, "inhibitor_on_the_clean_surfaces": {"oxidised Mo": {"doubts": ["Some of these results are doubtful; see the notes after them."], "whole_molecule": {"held_by": "2 hydrogen bonds between its O and the face's H and 2 hydrogen bonds between its H and the face's O", "shortest_distances_Å": {"its O to the face's H": 1.52, "its H to the face's O": 1.87}, "bader_charge_of_the_bound_molecule_e": 0.09, "binding_energy_eV": {"r²SCAN+rVV10": -1.81, "rev-vdW-DF2": -1.67, "optB88-vdW": -1.88, "HSE06-D3(BJ)": -1.7, "ωB97M-V": -1.63, "spread": "0.25 eV (14%)"}, "vibrations": "calculated", "desorption": {"log10_prefactor_per_second_at_400_C": 20.0, "log10_rate_constant_per_second": {"r²SCAN+rVV10": [3.4, 7.1, 9.4], "rev-vdW-DF2": [4.8, 8.2, 10.3], "optB88-vdW": [6.6, 9.0], "HSE06-D3(BJ)": [4.4, 7.9, 10.1], "ωB97M-V": [8.5, 10.6]}}}, "fastest_reaction_by_r²SCAN+rVV10_at_400_C": {"equation": "OH* + BuPO₃H₂ → O₂P(OH)Bu* + H₂O", "doubts": ["Some of these results are doubtful; see the notes after them."], "sort": "condensation of its O–H with the face's O–H group", "the_same_with_the_product_settled_to_a_lower_form_which_the_rates_do_not_use_eV": {"r²SCAN+rVV10": -0.47, "rev-vdW-DF2": -0.37, "optB88-vdW": -0.59, "HSE06-D3(BJ)": -0.57, "ωB97M-V": -0.56, "spread": "0.22 eV (47%)"}, "vibrations": "calculated", "notes_on_the_results": {"doubts": ["No barrier was found on the path to its product.", "Its path starts from a shallow minimum 0.39 eV above the bound molecule in r²SCAN+rVV10, so a molecule that has settled needs at least that much.", "Its rate has the by-product leave before the product takes its settled form, which has more bonds to the face. If the two go together, the reaction may last more readily than its rate says, by up to 2.0 decades in r²SCAN+rVV10 at 250 °C."]}}, "other_reactions": [{"equation": "BuPO₃H₂ → O₂P(OH)Bu* + H*, by O–H scission", "doubts": ["Some of these results are doubtful; see the notes after them."], "notes_on_the_results": {"doubts": ["No barrier was found.", "At 400 °C its product mostly falls back.", "Its path starts from a shallow minimum 0.38 eV above the bound molecule in r²SCAN+rVV10, so a molecule that has settled needs at least that much."]}}], "notes_on_the_results": {"doubts": ["D3's coefficients for Mo switch near these structures, by a step of about 0.17 eV for each such atom, so HSE06-D3(BJ)'s values are less sure."]}}, "HfO₂": {"cell": "1.19 nm², 105 atoms before the gas, 1×1 k-points and 540 eV", "whole_molecule": {"held_by": "1 bond between its O and the face's Hf and 2 hydrogen bonds between its H and the face's O", "shortest_distances_Å": {"its O to the face's Hf": 2.17, "its H to the face's O": 1.44}, "its_most_stretched_bond": "O–H, by 10%", "bader_charge_of_the_bound_molecule_e": -0.06, "binding_energy_eV": {"r²SCAN+rVV10": -2.2, "rev-vdW-DF2": -1.91, "optB88-vdW": -2.15, "HSE06-D3(BJ)": -2.32, "ωB97M-V": -2.15, "spread": "0.41 eV (19%)"}, "vibrations": "calculated", "desorption": {"log10_prefactor_per_second_at_400_C": 20.7, "log10_rate_constant_per_second": {"r²SCAN+rVV10": [-0.3, 4.4, 7.3], "rev-vdW-DF2": [6.5, 9.1], "optB88-vdW": [0.1, 4.7, 7.6], "HSE06-D3(BJ)": [3.4, 6.6], "ωB97M-V": [0.2, 4.8, 7.6]}}}, "fastest_reaction_by_r²SCAN+rVV10_at_400_C": {"equation": "OH* + BuPO₃H₂ → O₂P(OH)Bu* + H₂O", "doubts": ["Some of these results are doubtful; see the notes after them."], "sort": "condensation of its O–H with the face's O–H group", "lengths_at_its_top_Å": {"O–H, parting": 1.61, "H–O, forming": 0.99, "Hf–O, forming": 2.83}, "vibrations": "calculated and estimated", "log10_prefactor_per_second_at_400_C": 12.7, "notes_on_the_results": {"doubts": ["Another proposed path, which might be lower, came to nothing in DFT.", "One of its bonds parts where no saddle was located, so its saddle is that of another stage."]}}, "other_reactions": [{"equation": "BuPO₃H₂ → PC₄H₁₀O₃* + H*", "notes_on_the_results": {"doubts": ["No barrier was found.", "At 400 °C its product mostly falls back."]}}, {"equation": "BuPO₃H₂ → O₂P(OH)Bu* + H*, by O–H scission", "doubts": ["Some of these results are doubtful; see the notes after them."], "notes_on_the_results": {"doubts": ["At 400 °C its product mostly falls back.", "Another proposed path, which might be lower, came to nothing in DFT."]}}]}}, "inhibitor_layers": {"oxidised Mo": {"form": "a layer of PC₄H₁₀O₃ from BuPO₃H₂, held by O–Mo bonds, in place of some of the face's OH (BuPO₃H₂ + OH* → PC₄H₁₀O₃* + H₂O)", "doubts": ["Some of these results are doubtful; see the notes after them."], "molecules_in_the_cell": 5, "molecules_per_nm2": 3.4, "height_Å": 4.7, "bonds_to_the_face": {"O–Mo": {"for_each_molecule": 1.4, "mean_Å": 2.04}, "P–Mo": {"for_each_molecule": 0.2, "mean_Å": 2.72}}, "hydrogen_bonds": {"its O–H to the face's O": {"for_each_molecule": 0.8, "mean_Å": 1.68}}, "share_of_the_face_hidden_from_above": 0.94, "widest_opening_from_above_Å": 1.7, "widest_opening_with_one_missing_Å": 2.6, "energy_of_adding_the_first_eV": {"r²SCAN+rVV10": -0.98, "rev-vdW-DF2": -0.87, "optB88-vdW": -1.01, "HSE06-D3(BJ)": -1.05, "ωB97M-V": -0.83, "spread": "0.22 eV (22%)"}, "loss_by_heat": {"equation": "BuPO₃H₂* → BuPO₃H₂", "doubts": ["Its energy is taken to rise all the way to its products, with no transition state.", "Some of these results are doubtful; see the notes after them."], "reaction_energy_with_the_by_product_in_the_gas_eV": {"r²SCAN+rVV10": 2.48, "rev-vdW-DF2": 2.17, "optB88-vdW": 2.41, "HSE06-D3(BJ)": 2.1, "ωB97M-V": 2.35, "spread": "0.38 eV (15%)"}, "vibrations": "calculated", "notes_on_the_results": {"doubts": ["No sound path was joined for this desorption, so a barrier above its products isn't ruled out.", "D3's coefficients for Mo switch near these structures, by a step of about 0.18 eV for each such atom, so HSE06-D3(BJ)'s values are less sure.", "The layer is crowded, in that its weakest molecule gains 0.4 eV less than a lone one in r²SCAN+rVV10. Any one molecule's loss can relieve that, so a fast loss may only thin the layer."]}}, "loss_by_H₂": {"equation": "C₄H₁₀O₃P* + H₂ → BuPO₃H₂ + H*", "doubts": ["An estimate of a top's vibrations is raised by 0.15 eV at 500 K, which is the median excess of the calculated ones in like losses.", "Some of these results are doubtful; see the notes after them."], "reaction_energy_with_the_by_product_in_the_gas_eV": {"r²SCAN+rVV10": 2.05, "optB88-vdW": 2.2, "HSE06-D3(BJ)": 1.79, "ωB97M-V": 1.87}, "vibrations": "calculated and estimated", "notes_on_the_results": {"doubts": ["A constrained structure stands in for its transition state, so its rate is rough.", "D3's coefficients for Mo switch near these structures, by a step of about 0.18 eV for each such atom, so HSE06-D3(BJ)'s values are less sure.", "The layer is crowded, in that its weakest molecule gains 0.4 eV less than a lone one in r²SCAN+rVV10. Any one molecule's loss can relieve that, so a fast loss may only thin the layer."]}}, "notes_on_the_results": {"doubts": ["A proton moved as the first molecule relaxed, so that its energy is that of PC₄H₁₁O₃, and not quite its equation's.", "Its first molecule's energy is -0.97 eV in r²SCAN+rVV10, where the separate calculation of its reactions on the clean face gave -0.24, at another site or in another pose or cell.", "D3's coefficients for Mo switch near these structures, by a step of about 0.18 eV for each such atom, so HSE06-D3(BJ)'s values are less sure."]}}, "HfO₂": {"form": "a layer of PC₄H₁₀O₃ from BuPO₃H₂, held by O–Hf bonds, in place of some of the face's OH (BuPO₃H₂ + OH* → PC₄H₁₀O₃* + H₂O)", "doubts": ["Some of these results are doubtful; see the notes after them."], "molecules_in_the_cell": 4, "molecules_per_nm2": 3.3, "bonds_to_the_face": {"O–Hf": {"for_each_molecule": 2.0, "mean_Å": 2.19}}, "hydrogen_bonds": {"the face's O–H to its O": {"for_each_molecule": 0.5, "mean_Å": 2.08}, "its O–H to the face's O": {"for_each_molecule": 0.5, "mean_Å": 1.73}}, "share_of_the_face_hidden_from_above": 0.93, "widest_opening_with_one_missing_Å": 3.3, "face's_protons_left_in_the_cell": {"O–H": 4}, "energy_of_adding_the_first_eV": {"r²SCAN+rVV10": -2.15, "rev-vdW-DF2": -1.81, "optB88-vdW": -2.03, "HSE06-D3(BJ)": -2.25, "ωB97M-V": -2.28, "spread": "0.47 eV (22%)"}, "loss_by_heat": {"equation": "C₄H₁₀O₃P* + H* → BuPO₃H₂", "doubts": ["Some of these results are doubtful; see the notes after them."], "note": "In r²SCAN+rVV10 its top is crossed far faster than this, and the rate is set by the escape of what leaves.", "reaction_energy_with_the_by_product_in_the_gas_eV": {"r²SCAN+rVV10": 4.0, "rev-vdW-DF2": 3.52, "optB88-vdW": 3.91, "HSE06-D3(BJ)": 4.0, "ωB97M-V": 4.18, "spread": "0.66 eV (16%)"}, "vibrations": "calculated and estimated", "notes_on_the_results": {"doubts": ["Its top has no imaginary vibration among the atoms that were moved, so it's very flat, or needs more of the face to move.", "The layer is crowded, in that its weakest molecule gains up to 0.8 eV less than a lone one in r²SCAN+rVV10. Any one molecule's loss can relieve that, so a fast loss may only thin the layer."]}}, "loss_by_H₂": {"equation": "C₄H₁₀O₃P* + H₂ → BuPO₃H₂ + H*", "doubts": ["Some of these results are doubtful; see the notes after them."], "reaction_energy_with_the_by_product_in_the_gas_eV": {"r²SCAN+rVV10": 3.77, "rev-vdW-DF2": 3.45, "optB88-vdW": 3.79, "HSE06-D3(BJ)": 3.72, "ωB97M-V": 3.8, "spread": "0.35 eV (9%)"}, "vibrations": "calculated", "notes_on_the_results": {"doubts": ["The layer is crowded, in that its weakest molecule gains up to 0.8 eV less than a lone one in r²SCAN+rVV10. Any one molecule's loss can relieve that, so a fast loss may only thin the layer."]}}, "notes_on_the_results": {"doubts": ["A proton moved as the first molecule relaxed, so that its energy is that of PC₄H₉O₃, and not quite its equation's."]}}}, "precursor_on_a_full_layer": {"oxidised Mo": {"note": "These take the layer as given, though r²SCAN+rVV10 doesn't show it to stay at 400 or 550 °C.", "doubts": ["Some of these results are doubtful; see the notes after them."], "not_searched": ["The layer leaves no site for exchange of its Cl with the face's O–H.", "The clean face's reaction O–H* + MoO₂Cl₂ → O–MoOCl₂(OH)* wasn't searched here.", "The clean face's reaction MoO₂Cl₂ → MoO₂Cl* + Cl* wasn't searched here."], "whole_molecule": {"held_by": "bonding of its Mo to an inhibitor's O", "shortest_distances_Å": {"its Mo to an inhibitor's O": 2.39}, "height_of_its_Mo_above_the_undisturbed_layer's_highest_heavy_atom_Å": -1.1, "bader_charge_of_the_bound_molecule_e": -0.05, "binding_energy_eV": {"r²SCAN+rVV10": -0.69, "rev-vdW-DF2": -0.54, "optB88-vdW": -0.73, "HSE06-D3(BJ)": -0.71, "ωB97M-V": -0.73, "spread": "0.19 eV (28%)"}, "vibrations": "estimated", "desorption": {"log10_rate_constant_per_second": {"r²SCAN+rVV10": [11.7, "at once", "at once"], "rev-vdW-DF2": ["at once", "at once", "at once"], "optB88-vdW": [11.3, 12.8, "at once"], "HSE06-D3(BJ)": [11.5, 13.0, "at once"], "ωB97M-V": [11.3, 12.8, "at once"]}}}, "notes_on_the_results": {"doubts": ["D3's coefficients for Mo switch near these structures, by a step of about 0.18 eV for each such atom, so HSE06-D3(BJ)'s values are less sure."]}}, "HfO₂": {"cell": "1.19 nm², with 169 atoms in the slab and its layer, 1×1 k-points and a cutoff of 540 eV", "doubts": ["Some of these results are doubtful; see the notes after them."], "not_searched": ["The clean face's reaction O–H* + MoO₂Cl₂ → O–MoOCl₂(OH)* wasn't searched here."], "whole_molecule": {"held_by": "bonding of its Mo to an inhibitor's O and hydrogen bonding of its O to an inhibitor's H", "shortest_distances_Å": {"its O to an inhibitor's H": 2.0, "its Mo to an inhibitor's O": 2.16}, "bader_charge_of_the_bound_molecule_e": -0.13, "binding_energy_eV": {"r²SCAN+rVV10": -0.76, "rev-vdW-DF2": -0.51, "optB88-vdW": -0.77, "HSE06-D3(BJ)": -0.82, "ωB97M-V": -0.84, "spread": "0.33 eV (43%)"}, "vibrations": "estimated", "desorption": {"log10_prefactor_per_second_at_400_C": 17.8, "log10_rate_constant_per_second": {"r²SCAN+rVV10": [11.2, 12.7, "at once"], "rev-vdW-DF2": ["at once", "at once", "at once"], "optB88-vdW": [11.1, 12.6, "at once"], "HSE06-D3(BJ)": [10.7, 12.3, "at once"], "ωB97M-V": [10.5, 12.1, 13.2]}}}, "fastest_reaction_by_r²SCAN+rVV10_at_400_C": {"equation": "[C₄H₉O₃P]H* + MoO₂Cl₂ → [C₄H₉O₃P]MoO₂Cl* + HCl, where the inhibitor's group is in square brackets", "doubts": ["Some of these results are doubtful; see the notes after them."], "sort": "an attack at the inhibitor's own O–H", "lengths_at_its_top_Å": {"O–H, parting": 1.25, "H–Cl, forming": 1.52, "Mo–O, forming": 2.15}, "reaction_energy_with_the_by_product_in_the_gas_eV": {"r²SCAN+rVV10": -0.01, "rev-vdW-DF2": 0.14, "optB88-vdW": -0.05, "HSE06-D3(BJ)": -0.13, "ωB97M-V": -0.23, "spread": "0.37 eV"}, "desorption_barrier_of_the_by_product_eV": {"r²SCAN+rVV10": 0.31, "rev-vdW-DF2": 0.29, "optB88-vdW": 0.34, "HSE06-D3(BJ)": 0.31, "ωB97M-V": 0.26, "spread": "0.08 eV (26%)"}, "vibrations": "calculated and estimated", "log10_prefactor_per_second_at_400_C": 13.3, "notes_on_the_results": {"doubts": ["Its saddle wasn't followed down to the reactants and the products."]}}, "other_reactions": [{"equation": "O–H* + MoO₂Cl₂ → O–MoO₂Cl* + HCl"}, {"equation": "MoO₂Cl₂ → MoO₂Cl* + Cl*", "doubts": ["Some of these results are doubtful; see the notes after them."], "notes_on_the_results": {"doubts": ["At 400 °C its product mostly falls back.", "Its saddle wasn't followed down to the reactants and the products.", "Other bonds changed too, or an inhibitor was pushed up, and the energies include that."]}}], "notes_on_the_results": {"doubts": ["A proton of the surface has already moved in the bound state, from which no path was searched, so a barrier from it is an upper limit, and a rate that waits on it a lower one.", "The search met a form of the layer that lies 0.42 eV below the one that it was given, and its energies count from that.", "Other bonds changed too, or an inhibitor was pushed up, and the energies include that.", "D3's coefficients for Mo switch near these structures, by a step of about 0.13 eV for each such atom, so HSE06-D3(BJ)'s values are less sure."]}}}, "precursor_on_a_layer_with_one_molecule_missing": {"oxidised Mo": {"note": "These take the layer as given, though r²SCAN+rVV10 doesn't show it to stay at 400 or 550 °C.", "doubts": ["Some of these results are doubtful; see the notes after them."], "not_searched": ["The clean face's reaction O–H* + MoO₂Cl₂ → O–MoOCl₂(OH)* wasn't searched here.", "The clean face's reaction MoO₂Cl₂ → MoO₂Cl* + Cl* wasn't searched here."], "whole_molecule": {"held_by": "bonding of its Mo to an inhibitor's O", "shortest_distances_Å": {"its Mo to an inhibitor's O": 2.35}, "bader_charge_of_the_bound_molecule_e": -0.08, "binding_energy_eV": {"r²SCAN+rVV10": -0.68, "rev-vdW-DF2": -0.56, "optB88-vdW": -0.8, "HSE06-D3(BJ)": -0.82, "ωB97M-V": -0.76, "spread": "0.26 eV (38%)"}, "vibrations": "estimated", "desorption": {"log10_rate_constant_per_second": {"r²SCAN+rVV10": [11.8, "at once", "at once"], "rev-vdW-DF2": [13.0, "at once", "at once"], "optB88-vdW": [10.7, 12.4, "at once"], "HSE06-D3(BJ)": [10.5, 12.2, "at once"], "ωB97M-V": [11.1, 12.7, "at once"], "spread": [null, null]}}}, "notes_on_the_results": {"doubts": ["The search met a form of the layer that lies 0.31 eV below the one that it was given, and its energies count from that.", "D3's coefficients for Mo switch near these structures, by a step of about 0.18 eV for each such atom, so HSE06-D3(BJ)'s values are less sure."]}}, "HfO₂": {"cell": "1.19 nm², with 153 atoms in the slab and its layer, 1×1 k-points and a cutoff of 540 eV", "doubts": ["Some of these results are doubtful; see the notes after them."], "not_searched": ["The clean face's reaction O–H* + MoO₂Cl₂ → O–MoOCl₂(OH)* wasn't searched here."], "whole_molecule": {"held_by": "bonding of its Mo to an inhibitor's O, bonding of its Mo to the face's O and hydrogen bonding of its Cl to an inhibitor's H", "shortest_distances_Å": {"its Cl to an inhibitor's H": 2.14, "its Mo to the face's O": 2.49, "its Mo to an inhibitor's O": 2.18}, "height_of_its_Mo_above_the_undisturbed_layer's_highest_heavy_atom_Å": -2.3, "bader_charge_of_the_bound_molecule_e": -0.11, "binding_energy_eV": {"r²SCAN+rVV10": -1.1, "rev-vdW-DF2": -0.83, "optB88-vdW": -1.07, "HSE06-D3(BJ)": -1.26, "spread": "0.43 eV (39%)"}, "vibrations": "estimated", "desorption": {"log10_prefactor_per_second_at_400_C": 18.1, "log10_rate_constant_per_second": {"r²SCAN+rVV10": [8.1, 10.4, 11.8], "rev-vdW-DF2": [10.8, 12.4, "at once"], "optB88-vdW": [8.4, 10.6, 12.0], "HSE06-D3(BJ)": [6.6, 9.2, 10.8], "spread": [4.2, 3.2, null]}}}, "fastest_reaction_by_r²SCAN+rVV10_at_400_C": {"equation": "O–H* + MoO₂Cl₂ → O–MoO₂Cl* + HCl", "sort": "exchange of its Cl with the face's O–H", "lengths_at_its_top_Å": {"O–H, parting": 1.49, "H–Cl, forming": 1.4, "Mo–O, forming": 2.02}, "reaction_energy_with_the_by_product_in_the_gas_eV": {"r²SCAN+rVV10": -0.47, "rev-vdW-DF2": -0.29, "optB88-vdW": -0.45, "HSE06-D3(BJ)": -0.63, "spread": "0.34 eV (72%)"}, "desorption_barrier_of_the_by_product_eV": "The products lie under 0.1 eV higher apart than where the path ended, which may be a strained state.", "vibrations": "calculated and from the clean face and estimated", "log10_prefactor_per_second_at_400_C": 13.2}, "other_reactions": [{"equation": "MoO₂Cl₂ → MoO₂Cl* + Cl*", "r²SCAN+rVV10": {"reaction_energy_eV": -1.14}, "notes_on_the_results": {"doubts": ["At 400 °C its product mostly falls back."]}}, {"equation": "[C₄H₉O₃P]H* + MoO₂Cl₂ → [C₄H₉O₃P]MoOCl₂(OH)*, where the inhibitor's group is in square brackets", "r²SCAN+rVV10": {"reaction_energy_eV": -0.92}, "notes_on_the_results": {"doubts": ["At 400 °C its product mostly falls back."]}}], "notes_on_the_results": {"doubts": ["D3's coefficients for Mo switch near these structures, by a step of about 0.11 eV for each such atom, so HSE06-D3(BJ)'s values are less sure."]}}}}